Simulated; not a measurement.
{"material": "amorphous Ge₂₁As₉Se₇₀", "family": "infrared chalcogenide glasses", "design": {"base": "Se", "second": "As", "second_percent": 9, "third": "Ge", "third_percent": 21, "fourth": null, "fourth_percent": 0}, "nominal_atomic_percent": {"As": 9.0, "Ge": 21.0, "Se": 70.0}, "method": "One cell of this glass, which learned potentials quenched from the melt and DFT then relaxed. One cell's values scatter about the glass's. The melts were cooled under a load, which was chosen to bring six trial glasses near their measured densities. So fast a quench leaves more disorder than a real glass has, and the composition may really crystallise or unmix. VASP then calculated the cells in r²SCAN+rVV10 at one k-point, without spin. A cell counts as relaxed if no force is over 0.15 eV/Å. A learned potential proposes how the ions follow a strain or a field, and directions in which it slides are pinned. That can leave one cell's modulus a fifth too high. The moduli are Voigt's averages, an upper bound. Neighbours are counted within 0.4 Å of the sum of their covalent radii but not across four-membered rings, and their means are over the atoms. The mean bond length averages each kind of bond's median. The formation energy is from the elements' crystals and molecules, whose runs had their own cutoff and k-meshes, with no correction. The electrons' responses are plain r²SCAN's. The spectrum is of independent electrons on a finer mesh, with the empty bands raised by HSE06's shift. Tauc's line is fitted where α is 100,000 to 400,000 per cm. The index is at 1550 nm, from that spectrum alone. The index leaves out the defects' absorption, below the Tauc gap or under 0.25 eV in r²SCAN. A nearly gapless cell's index can be a fifth from the others'.", "check_against_measurements": {"summary": "Against measurements on chalcogenide films and glasses, this method's mean error, and its root-mean-square error in a change, were: density 3% low and 4% (32 cases, and 1 with no value); Young's modulus 14% low and 20% (32 cases); index 7% high and 11% (18 cases); dielectric constant κ 4% high and 24% (8 cases, and 2 with no value); Tauc gap 22% low and 29% (27 cases). Over amorphous materials of all sorts, they were 1% high and 2% for 50 bond lengths, and 1% high and 13% for 53 coordination numbers. Between like materials the Tauc gap did no better than predicting no change. There were too few cases to judge dielectric constant κ. No formation energy or thermal conductivity was compared.", "properties": {"density": {"bar": "met", "least_change_taken_as_resolved": "10%"}, "Young's modulus": {"bar": "missed, with an error in a change of 20%, against a bar of 13% and 44% for predicting no change", "least_change_taken_as_resolved": "22%"}, "refractive index": {"bar": "missed, with an error in a change of 11%, against a bar of 3.5% and 22% for predicting no change", "least_change_taken_as_resolved": "13%"}, "mean bond length": {"bar": "missed, with an error in a change of 2.7% among films, against a bar of 2% and 22% for predicting no change", "least_change_taken_as_resolved": "4%"}, "mean coordination number": {"bar": "missed, with an error in a change of 13% (15% among films), against a bar of 10% and 69% for predicting no change", "least_change_taken_as_resolved": "17%"}}, "failed": {"Tauc gap, between like materials": "an error in a change of 29%, against a bar of 9% and 24% for predicting no change"}}, "atoms_in_the_cell": {"As": 8, "Ge": 21, "Se": 69}, "density_g_per_cm3": 3.942, "youngs_modulus_gpa": 11.026, "mean_coordination": 2.51, "mean_bond_length_angstrom": 2.381, "formation_energy_ev_per_atom": -0.14, "static_dielectric_constant": 7.34, "refractive_index": 2.368, "tauc_gap_ev": 1.899, "bulk_modulus_gpa": 9.629, "shear_modulus_gpa": 4.211, "electronic_dielectric_constant": 5.521, "hse06_gap_between_levels_at_gamma_ev": 2.246, "failures": [], "structure_from_the_learned_potential": {"cubic_cell_side_angstrom": 14.661, "positions_angstrom": {"As": [[6.942, 2.275, 1.513], [14.197, 10.337, 0.269], [5.1, 13.937, 2.324], [8.269, 12.635, 12.295], [0.38, 7.725, 2.353], [3.144, 11.56, 4.719], [9.321, 5.136, 13.626], [10.859, 11.265, 14.075]], "Ge": [[13.265, 13.855, 4.756], [0.803, 6.527, 10.424], [7.765, 0.975, 8.146], [3.573, 3.58, 3.07], [1.353, 12.346, 12.192], [3.22, 10.988, 0.319], [12.05, 11.059, 6.622], [3.783, 6.941, 8.585], [0.14, 3.113, 10.298], [4.392, 10.195, 7.308], [1.941, 0.324, 3.511], [10.338, 3.136, 1.916], [8.975, 6.603, 2.274], [0.542, 4.677, 1.492], [5.138, 3.975, 7.264], [10.665, 6.157, 10.607], [10.339, 14.235, 6.303], [10.808, 8.387, 8.503], [8.354, 9.749, 1.027], [6.539, 10.087, 10.571], [14.434, 0.179, 10.491]], "Se": [[10.178, 8.224, 1.052], [12.899, 9.423, 8.112], [4.598, 10.985, 9.534], [7.749, 8.881, 13.568], [7.147, 7.824, 10.056], [9.062, 4.565, 11.313], [12.717, 12.217, 0.579], [5.411, 11.458, 5.593], [5.564, 0.809, 8.975], [13.664, 7.543, 11.609], [6.91, 5.639, 1.522], [0.39, 5.638, 3.642], [11.135, 12.769, 8.0], [1.647, 12.275, 9.842], [13.535, 0.823, 6.509], [3.032, 4.826, 7.862], [14.445, 14.319, 2.78], [0.128, 10.37, 12.6], [1.22, 11.619, 1.408], [14.063, 12.814, 9.346], [12.798, 1.896, 10.631], [10.616, 13.097, 12.527], [12.427, 2.129, 2.453], [5.18, 6.638, 10.531], [14.503, 4.972, 8.906], [8.721, 1.894, 3.105], [6.87, 9.34, 2.879], [10.997, 13.676, 4.111], [0.009, 6.641, 0.266], [5.118, 11.546, 1.63], [6.04, 5.001, 5.312], [2.392, 5.459, 11.842], [12.459, 5.579, 12.036], [7.657, 0.223, 11.609], [0.226, 14.332, 12.766], [0.911, 3.747, 12.476], [6.926, 4.347, 8.781], [1.854, 2.554, 4.371], [3.317, 8.603, 0.091], [5.061, 7.98, 6.892], [6.939, 5.2, 13.859], [5.415, 2.106, 3.403], [3.011, 0.025, 1.417], [2.798, 4.07, 0.899], [2.137, 10.557, 6.698], [7.997, 14.176, 6.287], [10.228, 8.502, 10.802], [4.679, 1.639, 6.965], [9.096, 9.428, 7.216], [5.85, 10.084, 12.853], [8.241, 3.13, 7.231], [2.743, 13.863, 5.413], [13.789, 2.878, 0.709], [3.567, 12.281, 13.01], [10.374, 9.977, 5.327], [1.863, 8.231, 9.208], [10.766, 5.237, 2.931], [8.421, 11.485, 10.18], [13.927, 11.639, 5.315], [9.265, 0.746, 9.981], [8.072, 7.741, 4.14], [9.181, 11.943, 1.026], [9.901, 2.884, 14.253], [1.502, 1.409, 9.397], [2.821, 8.123, 2.31], [6.528, 0.046, 0.577], [10.92, 6.027, 8.259], [4.126, 5.64, 4.166], [11.354, 1.713, 6.646]]}}, "structure_relaxed_by_dft": {"cubic_cell_side_angstrom": 14.721, "positions_angstrom": {"As": [[6.786, 2.187, 1.631], [14.218, 10.208, 0.046], [4.975, 13.835, 2.38], [8.315, 12.974, 12.29], [0.725, 7.621, 2.212], [3.04, 11.623, 4.81], [9.374, 4.969, 13.765], [10.858, 11.352, 13.997]], "Ge": [[13.263, 13.85, 4.77], [0.834, 6.655, 10.541], [7.868, 1.123, 8.076], [3.356, 3.441, 3.104], [1.374, 12.465, 12.216], [3.175, 10.924, 0.246], [12.136, 11.146, 6.789], [3.896, 7.056, 8.791], [0.236, 3.195, 10.368], [4.439, 10.309, 7.421], [1.797, 0.206, 3.51], [10.256, 3.0, 1.957], [9.02, 6.579, 2.312], [0.492, 4.523, 1.353], [5.283, 4.157, 7.185], [10.688, 6.193, 10.747], [10.353, 14.273, 6.371], [10.92, 8.453, 8.662], [8.407, 9.748, 1.007], [6.645, 10.318, 10.658], [14.5, 0.252, 10.518]], "Se": [[10.147, 8.126, 0.926], [13.008, 9.498, 8.26], [4.701, 11.198, 9.6], [7.671, 8.987, 13.619], [7.226, 8.032, 10.199], [9.006, 4.657, 11.406], [12.83, 12.152, 0.371], [5.343, 11.5, 5.585], [5.695, 1.102, 9.011], [13.677, 7.616, 11.663], [6.996, 5.488, 1.639], [0.481, 5.533, 3.505], [11.209, 12.893, 8.118], [1.697, 12.422, 9.858], [13.559, 0.776, 6.494], [3.243, 4.883, 8.113], [14.427, 14.13, 2.75], [0.288, 10.386, 12.507], [1.155, 11.309, 1.423], [14.165, 12.936, 9.358], [12.918, 2.034, 10.738], [10.658, 13.358, 12.678], [12.374, 1.963, 2.398], [5.263, 6.875, 10.754], [14.682, 5.077, 9.003], [8.604, 1.848, 3.212], [6.952, 9.293, 2.874], [10.989, 13.665, 4.174], [0.045, 6.547, 0.181], [4.966, 11.442, 1.728], [5.815, 5.239, 5.121], [2.423, 5.62, 11.971], [12.539, 5.607, 12.106], [7.87, 0.517, 11.524], [0.178, 14.417, 12.8], [1.06, 3.794, 12.545], [7.271, 4.55, 8.439], [1.596, 2.426, 4.345], [3.364, 8.588, 14.465], [5.106, 8.083, 7.033], [7.031, 5.37, 14.007], [5.24, 2.031, 3.519], [2.901, 14.58, 1.443], [2.717, 3.713, 0.845], [2.164, 10.627, 6.844], [8.007, 14.196, 6.357], [10.338, 8.56, 10.963], [4.789, 1.808, 6.955], [9.193, 9.48, 7.377], [5.931, 10.431, 12.924], [8.361, 3.147, 6.886], [2.659, 13.931, 5.457], [13.648, 2.813, 0.628], [3.519, 12.506, 13.206], [10.468, 10.065, 5.495], [1.962, 8.364, 9.385], [10.81, 5.138, 2.826], [8.548, 11.703, 10.249], [13.991, 11.687, 5.429], [9.456, 0.986, 9.853], [8.296, 7.842, 4.173], [9.285, 11.927, 1.038], [9.643, 2.652, 14.403], [1.548, 1.453, 9.45], [3.184, 7.704, 1.895], [6.471, 14.653, 0.702], [11.007, 6.082, 8.407], [3.619, 5.486, 4.355], [11.383, 1.703, 6.642]]}}, "run_times": ["melt and quench on a learned NEP in LAMMPS, and an anneal on PET-MAD-S 1.6, 6 runs (98 to 102 atoms): 1,160 to 1,791 s each on 4 vCPUs (AMD EPYC).", "r²SCAN+rVV10 relaxation in VASP, 6 runs (98 to 102 atoms): 426 to 1,219 s each on 16 vCPUs (AMD EPYC).", "r²SCAN response to a field in VASP, 4 runs (98 to 102 atoms): 933 to 2,775 s each on 16 vCPUs (AMD EPYC, Intel Xeon).", "r²SCAN+rVV10 force constants in VASP, 4 runs (98 to 102 atoms): 562 to 804 s each on 16 vCPUs (AMD EPYC, Intel Xeon).", "r²SCAN+rVV10 elastic constants in VASP, 6 runs (98 to 102 atoms): 815 to 1,258 s each on 16 vCPUs (AMD EPYC, Intel Xeon).", "HSE06 levels in VASP, 4 runs (98 to 102 atoms): 144 to 200 s each on 16 vCPUs (AMD EPYC).", "r²SCAN optical spectrum in VASP, 4 runs (98 to 102 atoms): 465 to 657 s each on 16 vCPUs (AMD EPYC)."]}